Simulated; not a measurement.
{"formula": "BaCuAl6", "space_group": "P4/mmm", "property": "plasma frequency and Fermi velocity", "method": {"name": "r²SCAN", "program": "The DFT code and BoltzTraP2 26.3.1", "known_error": "In our tests on 28 metals, its plasma frequencies missed the measured ones by 13% in the median and were mostly too high, most of all in the magnets Fe and FeSn, at 1.7 and 2.6 times the measured."}, "notes": ["BoltzTraP2 interpolated the bands from 2024 irreducible k-points. The sums over the Fermi surface are at 300 K, without spin–orbit coupling. The plasma frequency is Drude's, unscreened. All electrons are taken to have one mean free path λ, which isn't calculated. Correlations that make electrons heavier are left out."], "values": {"plasma_frequency_eV": 4.47, "rms_fermi_velocity_1e5_m_per_s": 7.17, "resistivity_times_mean_free_path_1e-16_ohm_m2": 19.4, "lowest_plasma_frequency_eV": 3.13, "highest_plasma_frequency_eV": 5.01, "resistivity_times_mean_free_path_along_best_axis_1e-16_ohm_m2": 15.6, "resistivity_times_mean_free_path_along_worst_axis_1e-16_ohm_m2": 37.7}, "structure": {"cell": {"a": 4.412, "c": 8.372}, "sites": [["Ba", "1a", 0, 0, 0], ["Cu", "1b", 0, 0, 0.5], ["Al", "2h", 0.5, 0.5, 0.1587], ["Al", "4i", 0, 0.5, 0.3399]], "relaxed_in": "r²SCAN", "starting_structure": "a calculated one from the Alexandria database"}, "ground_state": {"method": "r²SCAN", "program": "dft", "energy_above_hull_meV_per_atom": 32, "magnetic_order": "none"}, "notes_on_the_results": {"notes": ["The plasma frequency is 5.01 eV in the ab plane and 3.13 along c, with a root mean square of 4.47. On their own k-mesh, these sums have 0.30 states per eV and atom at the Fermi level.", "The resistivity times λ is 15.6 × 10⁻¹⁶ Ω m² in the ab plane and 37.7 along c, with a harmonic mean of 19.4."]}, "run_times": {"this_property": ["r²SCAN single point with band energies, 2 runs (8 atoms, 294 k-points): 11 s (bands at 56 k-points) and 11 s (bands at 126 k-points) on 4 vCPUs (AMD EPYC).", "r²SCAN single point with band energies, 7 runs (8 atoms, 294 k-points): from 6 s (bands at 312 k-points) to 21 s (bands at 320 k-points) on 16 vCPUs (AMD EPYC), summing to 75 s.", "BoltzTraP2, band interpolation and Boltzmann transport, 5 runs (8 atoms, 4 bands): from 5 s (56 irreducible k-points) to 38 s (2,024 irreducible k-points) on 4 vCPUs (AMD EPYC), summing to 68 s.", "Together these used 26 vCPU-minutes."]}}